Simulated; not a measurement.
{"formula": "Cs4AuBr7", "space_group": "C2/m", "property": "Mössbauer parameters", "of": {"nucleus": "197Au"}, "method": {"name": "r²SCAN+rVV10", "program": "dft", "known_error": "Those of linear gold(I) were 11 to 38% too small, and those of square-planar gold(III) up to 1.9 mm/s off, most of all where the measured one is near zero."}, "notes": ["Spin–orbit coupling is left out, which can move the gradients at and beside Au. In our tests it moved some heavy elements' by next to nothing, and Bi's in Bi₂Se₃ by over half."], "caution": "The crystal's structure or ground state is in some doubt; see the notes after the results.", "values": {"sites": {"Au": {"isomer_shift_mm_per_s": null, "quadrupole_splitting_mm_per_s": -2.81, "Vzz_1e21_V_per_m2": -26.2, "asymmetry": 0.27, "Vzz_axis": "towards a neighbouring Br"}}}, "structure": {"cell": {"a": 18.124, "b": 5.518, "c": 11.53, "beta": 119.15}, "sites": [["Cs", "4i", 0.2813, 0, 0.7088], ["Cs", "4i", 0.4446, 0, 0.2608], ["Au", "2a", 0, 0, 0], ["Br", "2b", 0, 0.5, 0], ["Br", "4i", 0.0695, 0, 0.2425], ["Br", "4i", 0.2385, 0, 0.9918], ["Br", "4i", 0.3501, 0, 0.4612]], "relaxed_in": "r²SCAN+rVV10", "starting_structure": "a calculated one from the Alexandria database"}, "ground_state": {"method": "r²SCAN+rVV10", "program": "dft", "energy_above_hull_meV_per_atom": 83, "magnetic_order": "none"}, "notes_on_the_results": {"notes": ["The parameters are for atoms at rest. Velocities are for the γ ray of 77.3 keV. The splitting has the sign of eQVzz, for the ground level's tabulated quadrupole moment Q of +547 mb (Stone, IAEA, INDC(NDS)-0833, 2021).", "At Au the isomer shift comes out as −0.22 mm/s.", "At Au, a coarser mesh of k-points changes the quadrupole splitting by 0.46 mm/s.", "By Löwdin's projections in the DFT code, Au's d orbitals hold 9.56 electrons, and dxy + dx²−y² − (dxz + dyz)/2 − dz² is +0.23, with z along the axis of Vzz. These counts move charge from anions to cations, so they compare only between sites with like neighbours, and to about 0.03 electron. A positive imbalance makes Vzz more positive, but uneven p orbitals, which aren't counted, often outweigh it.", "The isomer shift is against a source in Pt, from the density at the nucleus by a straight line that is fitted to the measured shifts of 12 sites. It misses those by nearly a fifth of their range, so the shift isn't given as a value.", "The remaining notes are on the crystal's structure and ground state.", "The ground state's bands, in r²SCAN+rVV10, touch or overlap only slightly, and that functional can close a real gap."]}, "run_times": {"this_property": ["r²SCAN+rVV10 single point with electric field gradients (12 atoms, 432 k-points): 63 s on 4 vCPUs (Intel Xeon).", "r²SCAN+rVV10 single point with electric field gradients on a coarser k-mesh as a check (12 atoms, 189 k-points): 86 s on 4 vCPUs (Intel Xeon).", "r²SCAN+rVV10 single point (12 atoms, 189 k-points): 27 s on 16 vCPUs (Intel Xeon).", "Together these used 17 vCPU-minutes."]}}